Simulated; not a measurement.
{"formula": "KBa2Ta3O10", "space_group": "P4/mmm", "property": "refractive index and optical absorption", "method": {"name": "r²SCAN by independent particles, moved to HSE06's gap, without excitons, local fields, phonons or spin–orbit coupling", "program": "dft", "known_error": "In our tests on 54 crystals with direct gaps over 1.2 eV, it missed the refractive index measured below the gap by 3% on average, while Abbe numbers were about a quarter too high, and absorption near the edge was often only half the measured."}, "notes": ["The onsets share the error of HSE06's gap. In our tests on 25 oxides of early transition metals to which it gave 2 to 4 eV, HSE06 missed the measured gap, mostly an edge of absorption, by 0.4 eV on average, and was usually too wide.", "The remaining notes are on the crystal's structure and ground state.", "The gap in r²SCAN is typically 20 to 30% too narrow, by our tests."], "caution": "Some of these results are doubtful; see the notes after them.", "structure": {"cell": {"a": 3.945, "c": 15.696}, "sites": [["K", "1a", 0, 0, 0], ["Ba", "2g", 0, 0, 0.3539], ["Ta", "1d", 0.5, 0.5, 0.5], ["Ta", "2h", 0.5, 0.5, 0.2043], ["O", "2e", 0, 0.5, 0.5], ["O", "2h", 0.5, 0.5, 0.092], ["O", "2h", 0.5, 0.5, 0.3742], ["O", "4i", 0, 0.5, 0.2303]], "relaxed_in": "r²SCAN", "starting_structure": "a calculated one, made by putting other elements into a structure from the Materials Project or the Crystallography Open Database and relaxing it with the learned potential PET-OMat"}, "values": {"refractive_index_at_long_wavelengths": 1.97, "electronic_permittivity": 3.88, "refractive_index_at_589_nm": 2.01, "refractive_index_at_589_nm_by_polarisation": {"across c": 2.0, "along c": 2.04}, "birefringence_at_long_wavelengths": 0.042, "birefringence_at_589_nm": 0.039, "abbe_number": 33, "onset_of_direct_absorption_at_1_per_μm_eV": 4.65, "onset_above_band_gap_eV": 1.17, "onset_of_direct_absorption_at_10_per_μm_eV": 5.07, "direct_absorption_at_589_nm_per_μm": 0, "efficiency_of_an_ideal_solar_cell_0.5_μm_thick_by_direct_absorption_percent": 0.0}, "ground_state": {"method": "r²SCAN", "program": "dft", "energy_above_hull_meV_per_atom": 37, "magnetic_order": "none"}, "notes_on_the_results": {"notes": ["Every transition is moved up by 0.95 eV, which makes the least direct gap 3.86 eV, as in HSE06. The band gap in HSE06 is 3.48 eV, and without phonons nothing is absorbed between the two.", "The transition across r²SCAN's least direct gap, at Z, is forbidden or nearly so: its Kane energy 2|p|²/m is under 0.01 eV. The first transition at that point whose mean Kane energy is 1 eV or more lies 1.00 eV higher.", "Direct absorption that is under 1 per μm, but can still matter in a thick piece, begins at the least direct gap of 3.86 eV.", "Some polarisation reaches 1 per μm at 4.54 eV, and at 5.50 eV all of them do, a spread of 0.96 eV. By axis, it is first reached at 4.54 eV across c and 5.50 eV along c. In between, the strongest absorption falls back to 1.7 per μm, at 4.78 eV.", "Up to 11 eV, the mean ε₂, smoothed by 0.1 eV, has peaks of 5.6 at 7.5 eV and 4.4 at 9.9 eV.", "Spin–orbit coupling, which is left out, narrows the least direct gap by 0.09 eV, and may move the onsets by as much."]}, "run_times": {"this_property": ["HSE06 single point with band energies (16 atoms, 36 k-points, bands at 4 k-points): 16 s on 16 vCPUs (Intel Xeon).", "r²SCAN single point with independent-particle optics (16 atoms, 64 k-points, 16-point k-mesh for the optics, 141 bands, k·p interpolation between the k-points): 45 s on 4 vCPUs (AMD EPYC).", "r²SCAN single point with independent-particle optics (16 atoms, 64 k-points, 1 k-point for the optics, 52 empty bands): 13 s on 4 vCPUs (AMD EPYC).", "Together these used 8.1 vCPU-minutes."]}}